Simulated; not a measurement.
{"formula": "Rh2VGe", "space_group": "Pmmn", "property": "orbital make-up of the electronic states", "method": {"name": "r²SCAN, with Löwdin's projections of the states", "program": "our DFT code", "known_error": "In our tests on 61 crystals, our DFT code and VASP agreed within 0.05 eV on a centre and 1 point on a share nine times in ten, but another choice of orbitals often changes a share by 10 to 60% of itself, and typically moves a centre by 0.1 eV, or by 0.3 for an early metal's d and 0.7 for a metal's p."}, "notes": ["Our DFT code projects the states on free atoms' orbitals, made orthogonal by Löwdin's method, and our own script averages over energy, so counts and shares are approximate.", "A shell's centre is the mean energy of the middle 80% of its filled states, over all its element's atoms, and its marks are the means around their 10% and 90% points. Its count includes its share of the bonds, so a formally empty shell has one too.", "Energies are from the Fermi level, and states are counted down to −12 eV, or −17 for V 3d, Ge 4s and Ge 4p. A shell may have gaps between its marks, so its centre is a mean and needn't be a level. Weight in a distant band can pull a mark far out, and the centre too.", "Densities of states are of both spins, and are converged to about 5%, except beside narrow peaks and in dips. Those at the Fermi level are averaged over about 0.1 eV, so beside a steep edge they take in its tail.", "The rest of the states lies in shells that aren't named, such as most elements' outer s, or in no orbital, as between the atoms. Most metals' empty p shells aren't projected on, so their neighbours' counts and shares take in part of that weight.", "The remaining notes are on the crystal's structure and ground state.", "r²SCAN can give a metal moments that are too large, or that the real one lacks, and can choose the wrong order."], "structure": {"origin_choice": 2, "cell": {"a": 4.424, "b": 5.458, "c": 4.537}, "sites": [["Rh", "4e", 0.25, 0.4997, 0.1905], ["V", "2a", 0.25, 0.25, 0.6766], ["Ge", "2b", 0.25, 0.75, 0.6917]], "relaxed_in": "r²SCAN", "starting_structure": "a calculated one from the Alexandria database"}, "values": {"filled_shells": {"Rh 4d": {"electrons_per_atom": 8.3, "centre_eV": -3.18, "lower_mark_eV": -5.4, "upper_mark_eV": -1.1}, "V 3d": {"electrons_per_atom": 3.8, "centre_eV": -2.19, "lower_mark_eV": -5.1, "upper_mark_eV": -0.3}, "Ge 4s": {"electrons_per_atom": 1.4, "centre_eV": -10.06, "lower_mark_eV": -11.0, "upper_mark_eV": -4.5}, "Ge 4p": {"electrons_per_atom": 2.9, "centre_eV": -4.6, "lower_mark_eV": -6.4, "upper_mark_eV": -1.3}}, "states_at_the_fermi_level_per_eV_per_atom": 0.66, "mean_states_per_eV_per_atom_in_ranges_from_the_fermi_level": {"−1.5 to 0 eV": 0.74, "−0.3 to 0 eV": 0.61, "0 to 0.3 eV": 0.81, "0 to 1.5 eV": 0.86}, "shares_at_the_fermi_level_percent": {"V 3d": 49, "Rh 4d": 37, "Ge 4p": 7, "Ge 4s": 1, "the rest": 5}, "states_at_the_fermi_level_per_eV_per_atom_of_its_element": {"Rh 4d": 0.49, "V 3d": 1.3, "Ge 4s": 0.035, "Ge 4p": 0.18}}, "ground_state": {"method": "r²SCAN", "program": "our DFT code", "energy_above_hull_meV_per_atom": 57, "magnetic_order": "antiferromagnetic"}, "notes_on_the_results": {"notes": ["Within 1.5 eV of the Fermi level the density of states, per eV and atom and averaged over about 0.1 eV, is highest (1.23) at +1.45 eV. Within 1.5 eV of the Fermi level it is lowest (0.60) at −0.15 eV.", "The remaining notes are on the crystal's structure and ground state.", "The crystal lies 57 meV per atom above another structure of this formula, one built by analogy in space group I4/mmm."]}, "run_times": {"this_property": ["Our DFT code, r²SCAN single point with density of states (16 atoms, 7×7×7 k-mesh, 12×12×12 k-mesh for the density of states, spin-polarised): 2.8 min on 16 vCPUs (Intel Xeon)."]}}